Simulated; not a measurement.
{"formula": "VCl2", "space_group": "P-3m1", "property": "relaxed structure and ground state", "method": {"name": "rev-vdW-DF2", "program": "VASP 6.6.1", "in_general": "The crystal is relaxed with density functional theory in VASP, a plane-wave PAW code, using rev-vdW-DF2, a nonlocal van der Waals functional, with spin. DFT starts from a learned potential's guess (PET-MAD or PET-OMat) where that lies near the starting structure, and from the starting structure too where the guess goes far. A few collinear magnetic orders are tried wherever a moment survives, and the relaxation keeps the starting symmetry unless such an order lowers it. All this is at 0 K, for perfectly ordered crystals, without zero-point energy, spin–orbit coupling or a Hubbard U. VASP gives the energies, forces and stresses, and our own optimiser moves the atoms and the cell, with the stress corrected for the finite cutoff.", "caveats": ["This functional's exchange is a GGA's, which makes a magnetic insulator's gap far too narrow, or closes it. In our test rev-vdW-DF2 gave NiCl₂ 1.0 eV, where HSE06 gave 4.2."]}, "notes": ["This functional's exchange is a GGA's, which makes a magnetic insulator's gap far too narrow, or closes it. In our test rev-vdW-DF2 gave NiCl₂ 1.0 eV, where HSE06 gave 4.2."], "caution": "Some of these results are doubtful; see the notes after them.", "values": {"volume_Å3_per_atom": 20.5, "density_g_per_cm3": 3.29, "formation_energy_eV_per_atom": -1.343, "band_gap_eV": 1.43, "least_direct_gap_eV": 1.44, "magnetic_order": "antiferromagnetic", "net_spin_moment_μB_per_formula_unit": 0.0, "largest_atomic_spin_moment_μB": 2.27}, "structure": {"cell": {"a": 3.479, "c": 5.866}, "sites": [["V", "1a", 0, 0, 0], ["Cl", "2d", "1/3", "2/3", 0.2412]], "relaxed_in": "rev-vdW-DF2", "starting_structure": "a calculated one from the Materials Project", "before_relaxation": {"space_group": "P-3m1", "cell": {"a": 3.639, "c": 6.091}, "sites": [["V", "1a", 0, 0, 0], ["Cl", "2d", "1/3", "2/3", 0.2217]]}}, "measured": ["Measured at an unlisted temperature: a = 3.600 Å and c = 5.830 Å (Acta Chemica Scandinavica 13, 2146, 1959; COD 1528165). The relaxed volume is 6.0% smaller. Only the cell is compared, since that entry's coordinates are uncertain."], "notes_on_the_results": {"notes": ["Relaxed VCl₂: space group P-3m1, 3 atoms in the primitive cell, 20.50 Å³ per atom, 3.29 g/cm³", "Neighbours: V has 6 Cl at 2.46 Å [VCl₆ octahedron]. Cl has 3 V at 2.46 Å. The shortest V–V distance is 3.48 Å.", "The strongest bonds, judged by their lengths, form layers, and the shortest contact between those is Cl–Cl at 3.64 Å.", "Formation energy: −1.343 eV per atom, from bcc V (space group Im-3m) and Cl₂ molecules.", "Magnetism: antiferromagnetic, with no net moment. Spins are opposed in 2/3 of the V–V pairs at 3.48 Å. The moments within atomic spheres, whose radii are about 0.4 of each atom's shortest bond and so grow with it, are V ±2.27 μB.", "This is the lowest state found from 14 collinear starts. On one structure close to the final one, rougher runs with fewer k-points give the states these energies in meV per V, by the share of V–V pairs that are opposed: this order (2/3 at 3.48 Å, all at 5.87 Å and 1/3 at 6.03 Å), −148; 2/3 at 3.48 Å, all at 5.87 Å and 2/3 at 6.03 Å, −144; 2/3 at 3.48 Å, none at 5.87 Å and 2/3 at 6.03 Å, −143; parallel, 0. With each relaxed and with the full k-points, this state lies 110 meV per V below parallel spins. The list leaves out further states, from +0.7 up.", "By our own fit to the orders' energies, the V–V pairs at 3.48 Å favour opposed spins, yet this order has 1/3 of them parallel. So a non-collinear order, which this search leaves out, is likely to be lower on the undistorted crystal, although this order's distortion can make up for that.", "This order strains the crystal by up to 1.4% and shifts atoms by up to 0.09 Å, which is averaged out in the structure above. Before that averaging, V has 6 Cl (2 at 2.44, 2 at 2.46 and 2 at 2.47 Å).", "Band gap (rev-vdW-DF2): 1.43 eV, indirect. The least direct gap is 1.44 eV. That is in the zone of the magnetic cell, which is 4 times as large as the crystal's primitive cell and folds its bands."]}, "run_times": {"this_calculation": ["VASP, rev-vdW-DF2 single point, 19 runs (light settings): from 10 s (3 atoms, 100 k-points) to 3.6 min (12 atoms, 48 k-points, spin-polarised) on 16 vCPUs, summing to 22 min.", "The learned potential PET-OMat, finite-difference Hessian to precondition DFT's relaxation, 8 runs: from 7 s (3 atoms) to 13 s (6 atoms) on 4 vCPUs (AMD EPYC), summing to 83 s.", "VASP, rev-vdW-DF2 relaxation, 8 runs (spin-polarised): from 75 s (3 atoms, 100 k-points, 3 steps) to 8.0 min (12 atoms, 24 k-points, 7 steps) on 16 vCPUs, summing to 33 min.", "VASP, rev-vdW-DF2 single point with band energies (12 atoms, 128 k-points, bands at 178 k-points, spin-polarised): 13 min on 16 vCPUs (AMD EPYC).", "Together these used 18 vCPU-hours."]}}